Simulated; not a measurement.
{"formula": "ZrZn2", "space_group": "Fd-3m", "property": "sound speeds, the Debye temperature, and rough estimates of the thermal conductivity", "method": {"name": "Christoffel's equation for sound, starting from the crystal as relaxed in optB86b-vdW", "program": "VASP 6.6.1", "run_in": "optB86b-vdW", "by_quantity": ["Debye temperature, longitudinal speed of sound, transverse speed of sound: optB86b-vdW, from the elastic constants"], "in_general": "The elastic constants, from strained cells in the ground state's own method, give the speeds and the Debye temperature. Cahill's model gives the conductivity of a glass, and Slack's formula a rough one for the crystal, with no scattering calculated and the anharmonicity guessed from Poisson's ratio. In our test on 51 measured crystals, with r²SCAN's elastic constants, Slack's was typically off by a factor of 2.6, either way. The ground state's own program gives the stresses. Our own scripts fit the elastic constants to them, and apply the published formulas."}, "structure": {"origin_choice": 2, "cell": {"a": 7.335}, "sites": [["Zr", "8a", 0.125, 0.125, 0.125], ["Zn", "16d", 0.5, 0.5, 0.5]], "relaxed_in": "optB86b-vdW", "starting_structure": "a measured one from the Crystallography Open Database"}, "values": {"longitudinal_sound_speed_of_a_polycrystal_in_km/s": 5.11, "shear_sound_speed_of_a_polycrystal_in_km/s": 2.87, "Debye_mean_of_the_sound_speeds_in_km/s": 3.2, "highest_sound_speed_in_any_direction_in_km/s": 5.12, "lowest_sound_speed_in_any_direction_in_km/s": 2.85, "acoustic_impedance_of_a_polycrystal_in_MRayl": 38.2, "Debye_temperature_from_the_elastic_constants_in_K": 374, "least_lattice_thermal_conductivity_at_300_K_by_Cahill's_model_in_W/(m_K)": 0.84, "lattice_thermal_conductivity_at_300_K_by_Slack's_formula_in_W/(m_K)": null}, "notes_on_the_results": {"notes": ["Sound, from the elastic constants by VASP's optB86b-vdW: in a polycrystal 5.11 km/s lengthwise and 2.87 in shear, from a bulk modulus of 113 GPa, a shear modulus of 61.7 GPa and a density of 7.47 g/cm³. Its acoustic impedance is 38.2 MRayl.", "The three waves' speeds in km/s are 5.09, 2.89 and 2.89 along a. Over all directions they range from 2.85 to 5.12.", "Debye temperature: 374 K, from a mean speed of 3.20 km/s, which is over the single crystal's directions and weights the slowest waves most.", "Cahill's model gives 0.84 W/(m K) at 300 K for the conductivity that its lattice would have as a glass, which is roughly the least that it could have.", "In optB86b-vdW it is a metal, whose electrons carry and scatter heat, so Slack's estimate is left out."]}, "run_times": {"this_calculation": ["The learned potential PET-OMat, finite-difference Hessian to precondition DFT's relaxation, 3 runs (6 atoms): 1 to 11 s each on 4 vCPUs (AMD EPYC), summing to 22 s.", "VASP, optB86b-vdW relaxation in a fixed cell for the elastic constants, 3 runs (6 atoms, 13×13×13 k-mesh, spin-polarised): from 2.0 min (1 step) to 17 min (4 steps) on 16 vCPUs, summing to 31 min.", "Together these used 8.3 vCPU-hours."]}}